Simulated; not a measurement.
{"formula": "CaZrWO6", "space_group": "P-31c", "property": "electric field gradients and quadrupole couplings", "method": {"name": "r²SCAN", "program": "dft", "known_error": "In our tests on 74 crystals, 83 quadrupole couplings of various elements lay typically 10% from the measured ones, and within 25% four times in five, though small ones can be far off."}, "notes": ["The gradients are for atoms at rest. Vzz is the tensor's principal value of largest size. A coupling is the size of eQVzz/h, for the isotope's tabulated quadrupole moment Q (Stone, IAEA, INDC(NDS)-0833, 2021).", "Spin–orbit coupling is left out, which can move the gradients at and beside W. In our tests it moved some heavy elements' by next to nothing, and Bi's in Bi₂Se₃ by over half.", "We haven't compared a gradient at W with measurement, so the known error doesn't cover it.", "The remaining notes are on the crystal's structure and ground state.", "In a wide-gap oxide of Ti, V, Nb, Ta, Mo or W, the gap in r²SCAN is typically 0 to 15% below the measured edge of absorption, by our tests."], "structure": {"cell": {"a": 5.34, "c": 9.803}, "sites": [["Ca", "2b", 0, 0, 0], ["Zr", "2c", "1/3", "2/3", 0.25], ["W", "2d", "2/3", "1/3", 0.25], ["O", "12i", 0.0238, 0.3787, 0.641]], "relaxed_in": "r²SCAN", "starting_structure": "a calculated one from the Alexandria database"}, "values": {"sites": {"Ca": {"Vzz_1e21_V_per_m2": 0.127, "asymmetry": 0.0, "isotope": "43Ca", "quadrupole_coupling_size_MHz": 0.125, "highest_NQR_line_MHz": 0.027}, "Zr": {"Vzz_1e21_V_per_m2": 5.6, "asymmetry": 0.0, "isotope": "91Zr", "quadrupole_coupling_size_MHz": 23.8, "highest_NQR_line_MHz": 7.15}, "W": {"Vzz_1e21_V_per_m2": 5.62, "asymmetry": 0.0}, "O": {"Vzz_1e21_V_per_m2": 1.23, "asymmetry": 0.17, "Vzz_axis": "at 27° to its shortest bond (to W)", "isotope": "17O", "quadrupole_coupling_size_MHz": 0.759, "highest_NQR_line_MHz": 0.226}}}, "ground_state": {"method": "r²SCAN", "program": "dft", "energy_above_hull_meV_per_atom": 109, "magnetic_order": "none"}, "notes_on_the_results": {"notes": ["By Löwdin's projections, O's p orbital along the axis of Vzz holds 1.63 electrons, and the two across it 1.66 each on average. These counts move charge from anions to cations, so they compare only between sites with like neighbours, and to about 0.03 electron. In our tests an imbalance of under 0.2 electron followed the gradient poorly."]}, "run_times": {"this_property": ["r²SCAN single point with electric field gradients (18 atoms, 196 k-points): 12 s on 4 vCPUs (AMD EPYC).", "r²SCAN single point (18 atoms, 196 k-points): 18 s on 4 vCPUs (AMD EPYC).", "Together these used 2.0 vCPU-minutes."]}}